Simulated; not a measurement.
{"formula": "Sr4P2Te", "space_group": "Fd-3m", "property": "spin–orbit splittings at the band edges", "method": {"name": "r²SCAN with spin–orbit coupling", "program": "dft", "known_error": "In our tests on 11 semiconductors with no atom heavier than tellurium, r²SCAN's split-off energies were typically 5% under the measured ones (in Carrier and Wei, arXiv:cond-mat/0403409), while its gaps are usually too narrow, and its spin splittings have had only one test against measurement (Sakano et al., arXiv:1205.3005)."}, "notes": ["The bands, and so the gap, were made self-consistent with spin–orbit coupling, with no atom moved.", "The crystal has an inversion, which with time reversal keeps every level twofold, so no band's spins are split.", "The remaining notes are on the crystal's structure and ground state.", "The gap in r²SCAN+rVV10 is typically 20 to 30% too narrow, by our tests."], "structure": {"origin_choice": 2, "cell": {"a": 13.007}, "sites": [["Sr", "32e", 0.2322, 0.2322, 0.2322], ["P", "16c", 0, 0, 0], ["Te", "8b", 0.375, 0.375, 0.375]], "relaxed_in": "r²SCAN+rVV10", "starting_structure": "a calculated one from the Alexandria database"}, "values": {"r²SCAN_gap_without_the_coupling_eV": 1.74, "r²SCAN_gap_with_the_coupling_eV": 1.74, "valence_top_at": "Γ", "conduction_bottom_at": "Γ", "valence_spin_splitting_meV": 0, "valence_spin_splitting_coefficient_α_eV_Å": 0, "conduction_spin_splitting_meV": 0, "conduction_spin_splitting_coefficient_α_eV_Å": 0}, "ground_state": {"method": "r²SCAN+rVV10", "program": "dft", "energy_above_hull_meV_per_atom": 77, "magnetic_order": "none"}, "notes_on_the_results": {"notes": ["Without the coupling, neither edge is a threefold level that lies clear of the other bands, so no split-off energy is given.", "The remaining notes are on the crystal's structure and ground state.", "The crystal's relaxation began in space group I4_1/amd with 14 atoms in the primitive cell, and ended within 0.03 Å of the higher symmetry of space group Fd-3m."]}, "run_times": {"this_property": ["r²SCAN single point, 2 runs (14 atoms): 8 s (16 k-points) and 14 s (75 k-points) on 4 vCPUs (AMD EPYC).", "r²SCAN single point with band energies (14 atoms, 16 k-points, bands at 37 k-points): 10 s on 16 vCPUs (AMD EPYC).", "r²SCAN single point with band energies (14 atoms, 16 k-points, bands at 20 k-points): 15 s on 4 vCPUs (AMD EPYC).", "r²SCAN+SOC single point with band energies (14 atoms, 16 k-points, with a search for the band edges over many further k-points): 18 s on 16 vCPUs (AMD EPYC).", "Together these used 9.9 vCPU-minutes."]}}